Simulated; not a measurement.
{"formula": "TiRh5Ga4", "space_group": "P4/mmm", "property": "optical response and colour of a metal", "method": {"name": "r²SCAN", "program": "dft", "known_error": "In our tests on 21 metals, its reflectance near 633 nm missed the measured one by 4 percentage points in the median, but by 19 to 28 in copper, TiN and AuAl₂, and in an earlier test by 38 in VN."}, "notes": ["The spectrum is that of independent particles, without local fields or spin–orbit coupling. The free electrons' damping isn't calculated, but taken as 0.1 eV. The transitions between bands are smeared by 0.1 eV, and their lifetimes, which would smooth peaks and dips, are left out.", "A reflectance is a flat surface's at normal incidence, and the colour is that of its mirror reflection in daylight. They and ε are means over polarisations. The film is free-standing and has that mean ε, and the sunlight is AM1.5G. The sphere is far smaller than the wavelength, and a value for a range is a mean over photon energy.", "The lowest plasmon is taken as the first energy at which ε₁ rises through zero with an ε₂ under 2, or under 5 if that zero is sharp. The strongest peak of energy loss can lie far higher. Over 8 eV ε₁ often grazes zero, so the plasmon can be many eV wide, and another zero could have counted. Its energy hasn't been tested against measurement."], "structure": {"cell": {"a": 2.951, "c": 15.825}, "sites": [["Ti", "1a", 0, 0, 0], ["Rh", "1d", 0.5, 0.5, 0.5], ["Rh", "2h", 0.5, 0.5, 0.1096], ["Rh", "2h", 0.5, 0.5, 0.3073], ["Ga", "2g", 0, 0, 0.2064], ["Ga", "2g", 0, 0, 0.4027]], "relaxed_in": "r²SCAN", "starting_structure": "a calculated one from the Alexandria database"}, "values": {"unscreened_plasma_energy_of_free_electrons_eV": 4.02, "least_unscreened_plasma_energy_over_polarisations_eV": 3.94, "polarisation_of_plasmon_and_onset": "none, as they are those of the mean ε", "lowest_plasmon_eV": 19.03, "interband_onset_eV": null, "reflectance_percent": {"450 nm": 47, "550 nm": 50, "633 nm": 48, "650 nm": 48}, "permittivity_at_633_nm": {"ε1": 6.1, "ε2": 19}, "interband_ε2": {"0.5 eV": 53, "0.75 eV": 45, "1 eV": 34, "1.25 eV": 21, "1.5 eV": 18, "2 eV": 19, "3 eV": 16, "5 eV": 6.5}, "colour_CIELAB": {"L*": 75, "a*": -2, "b*": 2, "C*": 3}, "sunlight_absorbed_by_an_opaque_piece_percent": 45, "daylight_through_a_10_nm_film_percent": 24, "width_of_hyperbolic_range_eV": 0.0, "absorption_of_a_small_sphere_in_water_um2_per_um3": {"400 to 700 nm": 14, "700 to 1350 nm": 5.6}, "mean_interband_ε2_from_800_to_2500_nm": 33}, "ground_state": {"method": "r²SCAN", "program": "dft", "energy_above_hull_meV_per_atom": 55, "magnetic_order": "none"}, "notes_on_the_results": {"notes": ["The free electrons' plasma energy is 4.02 eV (4.1 across c and 3.9 along c). The mean ε₁ first rises through zero at 1.43 eV, but with an ε₂ of 19 that is too damped to count as a plasmon. The lowest zero that is sharp, or has little loss, is the plasmon at 19.03 eV.", "The mean ε₂ of the transitions between bands is already over 1 at 0.3 eV, the lowest energy that is looked at, so no onset is given. A clear window, in which it stays under 1 just above the plasmon, is looked for only where the plasmon lies under 5 eV.", "At 633 nm, depending on the polarisation, it reflects 51% across c and 43% along c, a contrast of 9 points by the unrounded values.", "Between 0.5 and 5 eV, a small sphere of it in water absorbs with its most prominent peak at 4.88 eV, where its cross-section for each volume is 67 μm² per μm³ and ε is −0.72 + 6.3i for the polarisation that absorbs most. The sphere's plasmon needs ε₁ near −3.5 and a small ε₂.", "From 0.76 eV to 1.85 eV, ε₁ is negative for one polarisation and positive for another, and that is the widest of several such stretches. But to count as hyperbolic it has to be larger in size than ε₂ in both, and no such range is 0.05 eV wide. Within that stretch it comes nearest at 1.69 eV, where ε is 8.9 + 20i across c and −4.7 + 10i along c."]}, "run_times": {"this_property": ["r²SCAN single point with independent-particle optics (10 atoms, 484 k-points, 242-point k-mesh for the optics, 150 bands, k·p interpolation between the k-points): 2.4 min on 4 vCPUs (AMD EPYC)."]}}